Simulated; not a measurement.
{"formula": "Pd5Pt2Cu5", "space_group": "C2/m", "property": "Bader charges", "method": {"name": "r²SCAN, with Bader's analysis of the density", "program": "our DFT code", "known_error": "In our tests on over 100 crystals, our DFT code's and VASP's mean charges of an element differed by 0.01 e in the median, and by about 0.3 e at most, in perchlorates, where our DFT code's match a calculation with all the electrons."}, "notes": ["Sites are numbered by element in the order of the structure's list, and are given only where an element's atoms differ by 0.05 e or more.", "A Bader charge is not an oxidation state: in a salt it's usually smaller, and in an alloy it also counts how the atoms share the space.", "Our own script averages the atoms' charges, and gives any maximum of the density on a bond between two like atoms of a non-metal or metalloid to those atoms.", "Electrons between the atoms, as in an electride, count as an atom's unless the density has a maximum there.", "The values leave out spin–orbit coupling."], "values": {"mean_charges_e": {"Pd": -0.15, "Pt": -0.33, "Cu": 0.29}, "charges_of_unlike_sites_e": {"Pd1": -0.22, "Pd2": -0.15, "Pd3": -0.12, "Cu1": 0.34, "Cu2": 0.24, "Cu3": 0.31}, "mean_basin_volumes_Å3": {"Pd": 15.1, "Pt": 16.9, "Cu": 11.0}}, "structure": {"cell": {"a": 11.552, "b": 3.709, "c": 8.558, "beta": 116.54}, "sites": [["Pd", "2a", 0, 0, 0], ["Pd", "4i", 0.0829, 0, 0.7543], ["Pd", "4i", 0.2451, 0, 0.2405], ["Pt", "4i", 0.1627, 0, 0.4963], ["Cu", "2d", 0, 0.5, 0.5], ["Cu", "4i", 0.3328, 0, 0.0018], ["Cu", "4i", 0.4171, 0, 0.7517]], "relaxed_in": "r²SCAN", "starting_structure": "a calculated one from the Alexandria database"}, "ground_state": {"method": "r²SCAN", "program": "our DFT code", "energy_above_hull_meV_per_atom": 36, "magnetic_order": "none"}, "run_times": {"this_property": ["Our DFT code, r²SCAN single point with Bader charges (12 atoms, 525 k-points): 34 s on 16 vCPUs (Intel Xeon)."]}}